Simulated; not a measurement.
{"title": "Co-reactant's ligand exchange, on hydroxylated β-Ga₂O₃(010), with 5.8 terminal OH and 5.8 bridging OH per nm²: first ZnCl₂ binds at O–H and loses Cl as HCl; and in this step H₂O replaces the grafted group's Cl with OH, releasing HCl", "sort": "co-reactant's ligand exchange", "process": "Steps of this sort occur in a co-reactant's half-cycle of atomic layer deposition. These molecules and this surface are one of many combinations that were calculated for comparison, and need not be a working process.", "equation": "O–ZnCl* + H₂O → O–Zn(OH)* + HCl", "notation": "A star marks what is bound to the surface. The atoms before a grafted atom count the surface's hydrogens that its ligands have taken, and it may be bonded to more.", "surface": "hydroxylated β-Ga₂O₃(010), with 5.8 terminal OH and 5.8 bridging OH per nm², carrying the product of O–H* + ZnCl₂ → O–ZnCl* + HCl. As first prepared, its Zn atom was bonded to one O and two OH of the face's own", "molecules": ["ZnCl₂, zinc dichloride", "H₂O, water", "HCl, hydrogen chloride"], "series": [{"series": "on several surfaces: first ZnCl₂ binds at X–H and loses Cl as HCl; and in this step H₂O replaces the grafted group's Cl with OH, releasing HCl", "what_changes": "the surface", "here": "hydroxylated β-Ga₂O₃(010), with 5.8 terminal OH and 5.8 bridging OH per nm²"}, {"series": "on hydroxylated β-Ga₂O₃(010), with 5.8 terminal OH and 5.8 bridging OH per nm²: first ZnL₂ binds at O–H and loses L as HL; and in this step H₂O replaces the grafted group's L with OH, releasing HL", "what_changes": "the ligand L", "here": "Cl"}], "method": {"slab": "The slab was cut from the bulk crystal, with 6 planes, of which the lowest 2 are held. Water was split on it, at places that were sought with the learned potential PET-MAD and ranked in r²SCAN+rVV10. Its back has the same ending, which is held too. The cell has r²SCAN+rVV10's own lattice constants. For this record DFT relaxed all but the 64 held atoms of the slab's 169 (Ga₄₈ZnH₃₁O₈₈Cl), in a periodic cell of 11.59 by 12.21 Å at 104° (1.37 nm²) that is 27.5 Å high.", "dft": "Plane-wave PAW DFT in our DFT code, with a cutoff of 540 eV (around which the plane waves fade out), the Γ point alone, Gaussian smearing of 0.01 eV and a dipole correction. Each gas is one molecule in a box, at the same cutoff. Structures were converged on r²SCAN+rVV10's own forces, to 0.03 eV/Å unless a doubt says otherwise, by our optimiser, in which a learned potential only chooses the next point. Each energy is then a single point with a search for lower electronic states, magnetic ones included. The values in HSE06-D3(BJ), rev-vdW-DF2, RPBE and ωB97M-V are such single points on r²SCAN+rVV10's structures, and not those methods' own minima or saddles. RPBE has no dispersion term, so can put a state that dispersion binds, as it does a large adsorbed molecule, far too high.", "search": "Paths were searched with the potential PET-MAD (PET-MAD-S 1.6, learned from r²SCAN without spin), with D3(BJ) added. From 4 choices of reacting atoms it relaxed 301 poses with the bonds half made, tried to climb from 42 of them to saddles, and drove the bonds from 30 other starts, and found 17 paths, repeats included. The choices were of these sorts: at the grafted Zn, with the molecule's hydrogen going straight to the Cl; at the grafted Zn, with the molecule's proton passed on by an OH bonded to two Ga; at the grafted Zn, with the molecule's proton passed on by an OH bonded to one Ga; at the grafted Zn, with the molecule's proton passed on by an OH bonded to one Ga and one Zn. A second learned potential made 131 further searches for saddles and relaxed 200 poses of the adsorbed gas. The path that is given began as the second potential's proposal. 6 of the lowest paths were then tried in DFT. The record gives one that runs downhill from the gas if there is one, and otherwise the lowest, preferring those without side reactions. Each saddle has a negative curvature in DFT, and was followed down on both sides. A lower path, or another reaction altogether, may exist. Any barrier between the gas and the path's start wasn't searched for in DFT.", "zero_point_terms": "They are harmonic, from the vibrations of 10 atoms at and around the reacting bonds, with all the others held. Each is for r²SCAN+rVV10's own states, and needn't suit a method whose value is between others.", "warnings": "The optimiser's points go through the program's interface for dynamics, which can warn of a trajectory's energy whenever the search jumps to an unrelated structure. A real change of electronic state at a given structure shows against its single point, and is then listed as a doubt."}, "known_errors": ["This sort of step missed our check against measurements. Against 4 measured apparent activation energies, of silanes with silica's OH and of water with Al–CH₃, with zero-point terms added, r²SCAN+rVV10 was off by 0.27 eV on average (31% of their mean size), and too low in 2. On the same structures the error was 0.26 eV (30%) in HSE06-D3(BJ), 0.28 eV (33%) in rev-vdW-DF2, 0.48 eV (56%) in RPBE. Of 5 differences over 0.3 eV between those cases, r²SCAN+rVV10 had the right sign in 3, and was off by 0.45 eV (55%) on average. One reference was measured in supercritical CO₂, and one is our slope through two measured rates. No barrier of a metal precursor, or on a nitride, was checked. As a rough test of energies, one molecule's ligand exchanges in r²SCAN+rVV10 released this share of a whole cycle's measured heat, which includes the film's condensation: 72% for Al₂O₃.", "In 97 random steps of this kind, searched with one potential, a second search with twice the tries found a path more than 0.1 eV lower, or one with no barrier, in 16, where barriers averaged 0.9 eV. Three slower ones hadn't ended, and neither search can find a mechanism that wasn't among its routes.", "On our structures, mostly of non-metals, VASP's single points repeated 133 of r²SCAN+rVV10's barriers to 0.008 eV on average (1% of their mean size), and 159 reaction energies to 0.012 eV (1%). A finer k-mesh moved such values by under 0.01 eV on average (under 1%), and by 0.17 eV at most.", "Energies are electronic ones, extrapolated to no smearing, with no zero-point, thermal or entropy terms and no spin–orbit coupling. They hold for this slab and coverage, and the slab's size wasn't varied for this case."], "doubts": ["Some of these results are doubtful; see the notes after them."], "reacting_bonds": {"site_and_mechanism": "at the grafted Zn, with the molecule's hydrogen going straight to the Cl", "bonds_to_form": ["H171–Cl169", "Zn168–O170"], "bonds_to_break": ["O170–H171"], "bonds_free_to_break_or_stay": ["Zn168–Cl169"]}, "outcome": "One saddle was found on the path. The path's largest rise is from the adsorbed complex to the products apart.", "values": [{"quantity": "barrier", "definition": "The energy of the saddle less that of the adsorbed complex. The path itself starts 0.06 eV above the latter, and no barrier between those two was calculated.", "eV": {"r²SCAN+rVV10": 1.53, "HSE06-D3(BJ)": 1.57, "rev-vdW-DF2": 1.38, "RPBE": 1.15, "ωB97M-V": 1.61}, "agreement": "The slab's 4 methods with dispersion span 0.23 eV, or 15% of r²SCAN+rVV10's value.", "zero_point_term_to_add_eV": {"r²SCAN+rVV10": -0.13}}, {"quantity": "saddle's energy from the gas", "definition": "The energy of the saddle less that of the reactants apart. It's negative where the saddle lies below the gas's level.", "eV": {"r²SCAN+rVV10": 0.65, "HSE06-D3(BJ)": 0.81, "rev-vdW-DF2": 0.67, "RPBE": 1.02, "ωB97M-V": 0.79}, "agreement": "The slab's 4 methods with dispersion agree on the sign, and span 0.16 eV, or 25% of r²SCAN+rVV10's value. RPBE, without dispersion, has the same sign as r²SCAN+rVV10.", "zero_point_term_to_add_eV": {"r²SCAN+rVV10": -0.01}}, {"quantity": "reverse barrier", "definition": "The energy of the saddle less that of the path's end.", "eV": {"r²SCAN+rVV10": 0.0, "HSE06-D3(BJ)": -0.01, "rev-vdW-DF2": 0.0, "RPBE": -0.01, "ωB97M-V": 0.02}, "agreement": "The slab's 4 methods with dispersion lie on both sides of zero, and span 0.03 eV.", "zero_point_term_to_add_eV": {"r²SCAN+rVV10": -0.02}}, {"quantity": "largest rise", "definition": "Each method's own largest rise from one state to a later one, between the reactants and the products, among the states that it calculated. In r²SCAN+rVV10 it's from the adsorbed complex to the products apart.", "eV": {"r²SCAN+rVV10": 1.8, "HSE06-D3(BJ)": 1.84, "rev-vdW-DF2": 1.63, "RPBE": 1.17, "ωB97M-V": 1.75}, "agreement": "The slab's 4 methods with dispersion span 0.21 eV, or 12% of r²SCAN+rVV10's value.", "zero_point_term_to_add_eV": {"r²SCAN+rVV10": -0.17}}, {"quantity": "adsorption energy", "definition": "The energy of the adsorbed complex less that of the reactants apart. It's negative where the gas binds, before it reacts. Only places near the reacting sites were searched.", "eV": {"r²SCAN+rVV10": -0.88, "HSE06-D3(BJ)": -0.76, "rev-vdW-DF2": -0.71, "RPBE": -0.13, "ωB97M-V": -0.81}, "agreement": "The slab's 4 methods with dispersion agree on the sign, and span 0.17 eV, or 19% of r²SCAN+rVV10's value. RPBE, without dispersion, has the same sign as r²SCAN+rVV10.", "zero_point_term_to_add_eV": {"r²SCAN+rVV10": 0.12}}, {"quantity": "reaction energy", "definition": "The energy of the products apart less that of the reactants apart. It's negative where the step releases energy. The surface after was relaxed from this path's end, and may not be in its lowest form.", "eV": {"r²SCAN+rVV10": 0.92, "HSE06-D3(BJ)": 1.08, "rev-vdW-DF2": 0.92, "RPBE": 1.0, "ωB97M-V": 0.93}, "agreement": "The slab's 4 methods with dispersion agree on the sign, and span 0.16 eV, or 17% of r²SCAN+rVV10's value. RPBE, without dispersion, has the same sign as r²SCAN+rVV10.", "zero_point_term_to_add_eV": {"r²SCAN+rVV10": -0.04}}, {"quantity": "reaction energy to the lowest product found", "definition": "The same equation's energy, to the lowest product of a separate search over sites and conformers, which a learned potential proposed and DFT relaxed. No path to that product was calculated. This case's series take this value. Its route or site, before it relaxed: at the grafted Zn, with the molecule's proton passed on by an OH bonded to one Ga and one Zn. In it O152 is bonded to H171, Ga125 and Zn168; Zn168 is bonded to O135, O170, O154 and O152; O170 is bonded to H172, Zn168 and Ga126; H171 is bonded to O152.", "eV": {"r²SCAN+rVV10": 0.74, "HSE06-D3(BJ)": 0.89, "rev-vdW-DF2": 0.7, "RPBE": 0.78, "ωB97M-V": 0.79}, "agreement": "The slab's 4 methods with dispersion agree on the sign, and span 0.19 eV, or 26% of r²SCAN+rVV10's value. RPBE, without dispersion, has the same sign as r²SCAN+rVV10."}, {"quantity": "reaction energy before anything leaves", "definition": "The energy of the path's end less that of the reactants apart.", "eV": {"r²SCAN+rVV10": 0.64, "HSE06-D3(BJ)": 0.82, "rev-vdW-DF2": 0.67, "RPBE": 1.04, "ωB97M-V": 0.77}, "agreement": "The slab's 4 methods with dispersion agree on the sign, and span 0.18 eV, or 28% of r²SCAN+rVV10's value. RPBE, without dispersion, has the same sign as r²SCAN+rVV10.", "zero_point_term_to_add_eV": {"r²SCAN+rVV10": 0.01}}, {"quantity": "desorption energy of what leaves", "definition": "The energy of the products apart less that of the path's end. It includes the surface's relaxation afterwards, and no barrier to it was searched for.", "eV": {"r²SCAN+rVV10": 0.28, "HSE06-D3(BJ)": 0.26, "rev-vdW-DF2": 0.24, "RPBE": -0.04, "ωB97M-V": 0.16}, "agreement": "The slab's 4 methods with dispersion agree on the sign, and span 0.12 eV, or 43% of r²SCAN+rVV10's value. RPBE, without dispersion, has the opposite sign to r²SCAN+rVV10.", "zero_point_term_to_add_eV": {"r²SCAN+rVV10": -0.05}}], "notes": ["The search met a form of the surface 0.11 eV below the one that it began from, and energies count from the lower. A state that doesn't share that form may be too high by about as much.", "No rate is given, since the barrier or the vibrations that were calculated don't support one."], "states": {"about": "All of these are r²SCAN+rVV10's, unless a key names another method. An atom's number is its place in the cell, and a bonded neighbour is any atom within about 1.3 times the sum of the covalent radii, which at a saddle can be a mere contact. Energies count from the surface before the step, with any arriving gas far away. An imaginary wavenumber is from DFT's curvature along a direction that the optimiser's model gave, so its size is a lower limit. Stiff vibrations are the harmonic ones above 1300 cm⁻¹, of the atoms around the reacting bonds alone. A slab's gap and edges are those of the whole thin slab at its k-points, surface states and underside included, so they aren't the material's own. Where a molecule has no bound empty level, its LUMO is a state of its box. The dipole is the whole cell's, and is positive where its positive end is on top.", "in_order": [{"state": "the surface before the step", "is": "a minimum", "lengths_Å": {"Zn168–Cl169": 2.24}, "stiff_vibrations_per_cm": [3806, 3851], "bonded_neighbours_Å": {"Zn168": "O135 1.91, O152 2.00, O154 2.00, Cl169 2.24", "Cl169": "Zn168 2.24"}, "bader_charges_e": {"Zn168": 1.33, "Cl169": -0.67}, "gap_eV": {"r²SCAN+rVV10": 3.44, "HSE06-D3(BJ)": 4.66}, "band_edges_from_the_vacuum_eV": {"r²SCAN+rVV10": {"highest_filled": -6.97, "lowest_empty": -3.52}, "HSE06-D3(BJ)": {"highest_filled": -7.82, "lowest_empty": -3.16}}, "dipole_e_Å": -0.09}, {"state": "the arriving gas", "is": "a molecule of H₂O", "lengths_Å": {"O170–H171": 0.96}, "stiff_vibrations_per_cm": [1642, 3811, 3913], "bonded_neighbours_Å": {"O170": "H171 0.96, H172 0.96", "H171": "O170 0.96"}, "bader_charges_e": {"O170": -1.13, "H171": 0.57}, "homo_lumo_gap_eV": {"r²SCAN+rVV10": 7.22, "HSE06-D3(BJ)": 7.97}}, {"state": "the adsorbed complex", "is": "a minimum off the path, the lowest that was found with the gas whole, which may lie at another site", "energy_eV": -0.88, "lengths_Å": {"O170–H171": 0.99, "O170–Ga128": 2.18, "H171–O139": 1.78}, "stiff_vibrations_per_cm": [1629, 3322, 3799, 3810, 3843], "bonded_neighbours_Å": {"Ga128": "O155 1.88, O130 1.91, O108 1.93, O136 1.98, O111 2.09, O170 2.18", "O139": "H150 1.00, Ga144 1.90, Ga119 2.05", "O170": "H172 0.96, H171 0.99, Ga128 2.18", "H171": "O170 0.99"}, "bader_charges_e": {"Ga128": 2.03, "O139": -1.3, "O170": -1.22, "H171": 0.64, "sum over the atoms from the gas": 0.03}, "gap_eV": {"r²SCAN+rVV10": 3.44, "HSE06-D3(BJ)": 4.67}, "dipole_e_Å": 0.04, "other_bonds_since_the_reactants": "Ga128–O170 formed"}, {"state": "the path's start", "is": "a minimum", "energy_eV": -0.82, "lengths_Å": {"H171–Cl169": 3.5, "Zn168–O170": 2.01, "O170–H171": 0.96, "Zn168–Cl169": 2.21}, "other_bonds_since_the_reactants": "O154–Zn168 parted"}, {"state": "the saddle", "is": "a saddle", "energy_eV": 0.65, "lengths_Å": {"H171–Cl169": 1.42, "Zn168–O170": 1.94, "O170–H171": 1.38, "Zn168–Cl169": 4.47}, "angles_deg": {"O170–H171–Cl169": 168, "Zn168–Cl169–H171": 11, "H171–O170–Zn168": 135, "Cl169–Zn168–O170": 23}, "imaginary_wavenumber_per_cm": 54, "stiff_vibrations_per_cm": [1353, 3755, 3814, 3823], "bonded_neighbours_Å": {"Zn168": "O135 1.89, O170 1.94, O152 1.96, O154 2.09", "Cl169": "H171 1.42", "O170": "H172 0.97, Zn168 1.94", "H171": "Cl169 1.42"}, "bader_charges_e": {"Zn168": 1.36, "Cl169": -0.58, "O170": -1.19, "H171": 0.48}, "gap_eV": {"r²SCAN+rVV10": 3.43, "HSE06-D3(BJ)": 4.5}, "dipole_e_Å": -0.25}, {"state": "the path's end", "is": "a minimum", "energy_eV": 0.64, "lengths_Å": {"H171–Cl169": 1.37, "Zn168–O170": 1.95, "O170–H171": 1.51, "Zn168–Cl169": 4.5}, "stiff_vibrations_per_cm": [1797, 3744, 3814, 3824], "bonded_neighbours_Å": {"Zn168": "O135 1.89, O170 1.95, O152 1.96, O154 2.10", "Cl169": "H171 1.37", "O170": "H172 0.97, Zn168 1.95, Ga126 2.28", "H171": "Cl169 1.37"}, "bader_charges_e": {"Zn168": 1.36, "Cl169": -0.52, "O170": -1.2, "H171": 0.44}, "gap_eV": {"r²SCAN+rVV10": 3.44, "HSE06-D3(BJ)": 4.66}, "dipole_e_Å": -0.16, "other_bonds_since_the_reactants": "Ga126–O170 formed"}, {"state": "the surface after the step", "is": "a minimum", "lengths_Å": {"Zn168–O170": 1.92}, "stiff_vibrations_per_cm": [3800, 3816, 3835], "bonded_neighbours_Å": {"Zn168": "O135 1.88, O170 1.92, O152 2.02, O154 2.09", "O170": "H172 0.96, Zn168 1.92, Ga126 2.03"}, "bader_charges_e": {"Zn168": 1.36, "O170": -1.23}, "gap_eV": {"r²SCAN+rVV10": 3.42, "HSE06-D3(BJ)": 4.63}, "band_edges_from_the_vacuum_eV": {"r²SCAN+rVV10": {"highest_filled": -6.55, "lowest_empty": -3.13}, "HSE06-D3(BJ)": {"highest_filled": -7.38, "lowest_empty": -2.75}}, "dipole_e_Å": 0.23, "other_bonds_since_the_reactants": "Ga126–O170 formed"}, {"state": "the leaving gas", "is": "a molecule of HCl", "lengths_Å": {"H171–Cl169": 1.28}, "stiff_vibrations_per_cm": [2973], "bonded_neighbours_Å": {"Cl169": "H171 1.28", "H171": "Cl169 1.28"}, "bader_charges_e": {"Cl169": -0.29, "H171": 0.29}, "homo_lumo_gap_eV": {"r²SCAN+rVV10": 7.78, "HSE06-D3(BJ)": 8.29}}]}, "structures": {"about": "Positions in Å of the reacting groups and the atoms that hold them, with the vacuum along +z. The slab is periodic in its plane, so two bonded atoms may be printed a cell apart. The minima and saddles are r²SCAN+rVV10's.", "the path's start": "Ga126 8.94 3.99 15.62; O135 5.82 5.98 15.68; O152 4.00 4.12 17.20; O154 4.31 7.72 17.00; Zn168 5.73 5.04 17.35; Cl169 7.47 3.81 17.91; O170 5.37 6.38 18.81; H171 6.14 6.75 19.26; H172 4.92 7.11 18.25", "the saddle": "Ga126 8.89 4.02 15.64; O135 5.89 5.94 15.44; O152 4.10 4.18 17.19; O154 5.08 7.27 17.29; Zn168 5.73 5.29 17.21; Cl169 8.60 2.53 19.25; O170 7.43 4.43 17.56; H171 7.87 3.43 18.41; H172 8.03 5.13 17.86", "the path's end": "Ga126 8.86 4.03 15.67; O135 5.88 5.94 15.42; O152 4.13 4.18 17.18; O154 5.15 7.26 17.30; Zn168 5.77 5.25 17.17; Cl169 8.61 2.48 19.31; O170 7.48 4.36 17.47; H171 7.93 3.29 18.42; H172 8.06 5.04 17.84"}, "notes_on_the_results": {"doubts": ["In the adsorbed complex, from which the barrier counts, the gas is bonded to Ga128 and not to the reacting site. It binds there by 0.88 eV in r²SCAN+rVV10, so much of that value may be its release, and not the reaction's own barrier."]}, "run_times": ["search for the lowest product with the learned potential PET-MAD and D3(BJ), 2 runs (171 to 172 atoms): 845 to 926 s each on 16 vCPUs (AMD EPYC).", "first guesses at the step's saddles with the learned potential PET-MAD and D3(BJ), 3 runs (171 to 172 atoms): 593 to 851 s each on 16 vCPUs (AMD EPYC).", "relaxations with a learned potential, and not DFT, 4 runs (169 to 172 atoms): 30 to 64 s each on one shared H100.", "checks of the proposed structures with the learned potential PET-MAD and D3(BJ), 4 runs (171 to 172 atoms): 34 to 629 s each on 8 vCPUs (AMD EPYC, Intel Xeon).", "r²SCAN+rVV10 relaxation in our DFT code, with the learned potential PET-MAD choosing the steps, 20 runs (168 to 172 atoms): 47 to 286 s each on 16 vCPUs (AMD EPYC, Intel Xeon).", "r²SCAN+rVV10 single point in our DFT code, with a search for lower electronic states, 23 runs (168 to 172 atoms): 77 to 256 s each on 16 vCPUs (AMD EPYC, AMD EPYC 9755, Intel Xeon, Intel Xeon 6975P-C).", "r²SCAN+rVV10 relaxation of a molecule in our DFT code, with the learned potential PET-MAD choosing the steps, 4 runs (2 to 3 atoms): 12 to 29 s each on 8 vCPUs (AMD EPYC, Intel Xeon).", "r²SCAN+rVV10 single point of a molecule in our DFT code, with a search for lower electronic states, 4 runs (2 to 3 atoms): 15 to 30 s each on 8 vCPUs (AMD EPYC, AMD EPYC 9755, Intel Xeon).", "search for the step's paths with the learned potential PET-MAD and D3(BJ), 2 runs (172 atoms): 7,900 to 10,898 s each on 16 vCPUs (AMD EPYC).", "searches for saddles and their ends with a learned potential, and not DFT, 6 runs (172 atoms): 22 to 426 s each on one shared H100.", "turning groups about their bonds, with no energies, 2 runs: 3 to 5 s each on 4 vCPUs (AMD EPYC, Intel Xeon).", "r²SCAN+rVV10 search for saddles and their ends in our DFT code, with the learned potential PET-MAD choosing the steps, 2 runs (172 atoms): 3,221 to 8,469 s each on 16 vCPUs (AMD EPYC, Intel Xeon).", "rev-vdW-DF2 single point of a molecule in our DFT code, with a search for lower electronic states, 3 runs (2 to 3 atoms): 11 to 24 s each on 8 vCPUs (AMD EPYC, Intel Xeon).", "RPBE single point of a molecule in our DFT code, with a search for lower electronic states, 3 runs (2 to 3 atoms): 6 to 14 s each on 8 vCPUs (AMD EPYC, Intel Xeon).", "HSE06-D3(BJ) single point of a molecule in our DFT code, with a search for lower electronic states, 3 runs (2 to 3 atoms): 12 to 22 s each on 8 vCPUs (AMD EPYC, Intel Xeon).", "ωB97M-V single point of a molecule in our DFT code, with a search for lower electronic states, 3 runs (2 to 3 atoms): 34 to 70 s each on 8 vCPUs (AMD EPYC, Intel Xeon).", "rev-vdW-DF2 single point in our DFT code, with a search for lower electronic states, 4 runs (169 to 172 atoms): 51 to 143 s each on 16 vCPUs (AMD EPYC, Intel Xeon, Intel Xeon 6975P-C).", "RPBE single point in our DFT code, with a search for lower electronic states, 4 runs (169 to 172 atoms): 52 to 81 s each on 16 vCPUs (AMD EPYC 9755, Intel Xeon).", "HSE06-D3(BJ) single point in our DFT code, with a search for lower electronic states, 3 runs (169 to 172 atoms): 16 to 22 s each on one H100.", "ωB97M-V single point in our DFT code, with a search for lower electronic states, 3 runs (169 to 172 atoms): 32 to 37 s each on one H100.", "r²SCAN+rVV10 force constants by finite differences in our DFT code, 8 runs (169 to 172 atoms): 575 to 1,951 s each on 16 vCPUs (AMD EPYC, Intel Xeon, Intel Xeon 6975P-C).", "r²SCAN+rVV10 force constants by finite differences in our DFT code, 3 runs (2 to 3 atoms): 35 to 61 s each on 8 vCPUs (AMD EPYC, AMD EPYC 9755, Intel Xeon).", "HSE06-D3(BJ) single point in our DFT code, with a search for lower electronic states (169 atoms): 313 s on 16 vCPUs (AMD EPYC).", "ωB97M-V single point in our DFT code, with a search for lower electronic states (169 atoms): 1,651 s on 16 vCPUs (AMD EPYC 9755).", "rev-vdW-DF2 single points on 4 structures in our DFT code, with a search for lower electronic states (172 atoms): 219 s on 16 vCPUs (AMD EPYC).", "RPBE single points on 4 structures in our DFT code, with a search for lower electronic states (172 atoms): 207 s on 16 vCPUs (Intel Xeon 6975P-C).", "HSE06-D3(BJ) single points on 4 structures in our DFT code, with a search for lower electronic states (172 atoms): 69 s on one H100.", "ωB97M-V single points on 4 structures in our DFT code, with a search for lower electronic states (172 atoms): 7,313 s on 16 vCPUs (Intel Xeon 6975P-C)."]}